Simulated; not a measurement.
{"step": "CHNH2* → NH2* + CH*", "face": "Mo(321)", "about": "Part of a network of reactions for the thermal atomic layer deposition of Mo on itself. The slab was cut from the crystal at rev-vdW-DF2's lattice (a = 3.149 Å), and is 8.2 Å thick, with its lowest 45% of atoms held. It has narrow (110) terraces, between close-packed steps. In rev-vdW-DF2's tests of this slab with Cl, CO and an adatom, a finer k-mesh than the energies' moved an energy of adsorption by up to 0.02 eV (0.9%), a wider cell (where the site was the same) by 0.010 eV (0.5%), and more held layers by 0.007 eV (0.4%), where the percentages are of those energies' mean size.", "method": "Plane-wave PAW DFT in our DFT code. rev-vdW-DF2 made the structures and vibrations, from starts that learned potentials proposed, and r²SCAN+rVV10, optB88-vdW and RPBE are single points on those structures. optB88-vdW is close kin to rev-vdW-DF2, so their agreement shows little, and RPBE has no dispersion, so it binds large fragments too weakly. A star marks what is adsorbed. Each fragment is alone in its cell on a clean face, where a film that grows is crowded and rough. Energies are electronic, with no zero-point energy unless they say so. The slab is Mo66, with its lowest 30 atoms held, in a cell of 1.11 nm² by 25 Å, with a dipole correction. Its k-mesh is 2×2 shifted for structures and 3×3 for energies, which are extrapolated from a Gaussian smearing of 0.2 eV. Each energy had a search for lower electronic states. rev-vdW-DF2's also tested for a magnet, and the other methods have spin only where it found one. Wavenumbers are with the slab held still, so by the reduced mass the stretch of a bond to one of its atoms is too low, by up to about half where that atom is much the lighter. Reactants and products are each at their lowest found, and apart, from runs that aren't among those timed here. Atoms count as bonded within 1.22 times the sum of their covalent radii plus 0.1 Å, and hollows of different stacking aren't told apart.", "search": "The learned potential PET-MAD began 18 scans and 40 guesses with the bonds half made, and refined the lowest, which it also tried at 24 other places. Another learned potential climbed from 32 copies of the lowest tops. DFT tried 4 of the lowest paths, and a lower one may exist. Moves between sites and conformers are taken to be faster than the step. One calculator jumped between all these structures, which is the likely cause of any warning on its trajectory's energy.", "known_errors": ["Against 15 barriers of small molecules on Ru, Rh, Ir and NiAl, derived from measurements (three are those of functionals that match molecular beams, one of them RPBE), the mean absolute error was 0.41 eV (46% of the mean size) in rev-vdW-DF2, 0.50 (55%) in r²SCAN+rVV10, 0.35 (39%) in optB88-vdW and 0.16 (18%) in RPBE. On average rev-vdW-DF2 put the 7 from the gas 0.56 eV (77%) too low, the 5 splittings on the surface 0.29 eV (31%) too low and the 3 recombinations 0.28 eV (22%) too high. In rev-vdW-DF2, 29 differences between them of over 0.2 eV (0.87 on average) were 58% off, and 86% had the right sign. So rev-vdW-DF2 missed our pass mark (0.2 eV and 25%, with differences under 50% off and 85% right in sign). RPBE met it. Trends between faces are barely tested. No measured case had a halogen, a precursor or a large ligand, or was on Mo or a silicide.", "A random 162 steps were searched again on PET-MAD alone, about three times as hard and from another seed. In rev-vdW-DF2 its top was over 0.1 eV lower (about 14% of a typical barrier) in 24, and that much higher in 11. Only 10 of the lower ones were converged saddles that lead to the products, and those were at most 0.5 eV lower.", "As a test of the program alone, VASP made r²SCAN+rVV10 single points on the same structures for 1099 steps of smaller fragments without spin. Its barriers differed from our DFT code's by a mean 0.004 eV (0.6% of their mean size), and by at most 0.03."], "outcome": "The top is a saddle that was converged on DFT's forces, with a negative curvature along its mode. DFT relaxations from its two sides gave the structures before and after it. Those could stop at 0.05 eV/Å, so either may be a shelf and no true minimum.", "top_above_the_reactants_eV": {"rev-vdW-DF2": 0.57, "r²SCAN+rVV10": 0.54, "optB88-vdW": 0.6, "RPBE": 0.61, "range": "0.07 eV, 12% of their mean size (0.06 eV without RPBE)"}, "reaction_energy_eV": {"rev-vdW-DF2": -1.68, "r²SCAN+rVV10": -1.84, "optB88-vdW": -1.64, "RPBE": -1.53, "range": "0.31 eV, 19% of their mean size (0.20 eV without RPBE)", "signs": "agree"}, "rates": {"about": "By transition-state theory, at kT/h over the highest in free energy of the top and the two sides, with no tunnelling, diffusion or count of equivalent paths. Where two fragments meet, a constant is per site, and is to be multiplied by both coverages. The adsorbate's atoms vibrate harmonically on a rigid slab, with imaginary modes and those under 50 cm⁻¹ raised to that, which understates the entropy of what is loosely bound.", "°C": [200, 300, 400], "forward": {"rev-vdW-DF2_zero_point_change_to_the_top_eV": -0.1, "rev-vdW-DF2_prefactor_over_the_top_at_300_°C_per_s": "8.9e+12", "log10_rate_constant_per_s": {"rev-vdW-DF2": [7.8, 8.8, 9.5], "r²SCAN+rVV10": [8.2, 9.1, 9.7], "optB88-vdW": [7.6, 8.6, 9.3], "RPBE": [7.4, 8.5, 9.2], "range": [0.8, 0.6, 0.5], "range_without_RPBE": [0.6, 0.5, 0.4]}}, "backward": {"rev-vdW-DF2_zero_point_change_to_the_top_eV": 0.01, "rev-vdW-DF2_prefactor_over_the_top_at_300_°C_per_s": "7.8e+12", "log10_rate_constant_per_s": {"rev-vdW-DF2": [-11.2, -7.0, -4.0], "r²SCAN+rVV10": [-12.6, -8.1, -5.0], "optB88-vdW": [-11.1, -6.9, -3.9], "RPBE": [-10.1, -6.0, -3.2], "range": [2.5, 2.1, 1.8], "range_without_RPBE": [1.5, 1.2, 1.1]}}}, "in_rev-vdW-DF2": {"apart": {"CHNH2*": "C to 2 Mo; N to 1 Mo", "CH*": "C to 4 Mo", "NH2*": "N to 2 Mo"}, "along_the_path": {"before": {"eV_against_the_top_on_the_structures_mesh": -0.46, "parting_C1–N3_Å": 1.47, "bonded": "C to 3 Mo; N to 1 Mo"}, "top": {"eV_against_the_top_on_the_structures_mesh": 0.0, "parting_C1–N3_Å": 1.93, "bonded": "C to 3 Mo; N to 1 Mo"}, "after": {"eV_against_the_top_on_the_structures_mesh": -2.12, "parting_C1–N3_Å": 3.71, "bonded": "C to 4 Mo; N to 2 Mo"}}, "at_the_top": {"bonds_to_the_slab_Å": {"C1–Mo(s)": [2.11, 2.21, 2.29], "N3–Mo(s)": [2.06]}, "own_bonds_Å": {"C1–H2": 1.1, "N3–H4": 1.02, "N3–H5": 1.02}, "bader_charge_e": -0.94, "bader_charges_e": {"C1": -0.73, "H2": 0.06, "N3": -1.01, "H4": 0.37, "H5": 0.38}, "work_function_eV": {"clean": 4.45, "with_it": 3.94}, "d_band_centre_of_the_bonded_atoms_when_clean_eV": -0.17, "largest_move_of_a_slab_atom_Å": 0.14, "wavenumbers_cm-1": "461i 117 193 369 436 479 486 536 714 722 946 1481 2986 3368 3475", "structure_Å": "C1 0.00 0.00 1.13; H2 -0.37 -0.66 1.94; N3 -0.40 1.62 2.11; H4 -1.27 1.43 2.60; H5 0.38 1.70 2.76; Mo(s) -1.19 -0.41 -0.68; Mo(s) -0.23 2.02 0.10; Mo(s) 1.81 0.02 0.04"}}, "run_times": ["a search for a fragment's poses with the learned potential PET-MAD (71 atoms): 91 s on 16 vCPUs (AMD EPYC).", "a search for a step's saddles with the learned potential PET-MAD (71 atoms): 570 s on 16 vCPUs (Intel Xeon).", "rev-vdW-DF2 search for a saddle and its ends in our DFT code, with the learned potential PET-MAD choosing the steps, 2 runs (71 atoms): 655 to 1,634 s each on 16 vCPUs (AMD EPYC, Intel Xeon).", "rev-vdW-DF2 relaxation of a slab in our DFT code (66 atoms): 29 s on 16 vCPUs (AMD EPYC).", "rev-vdW-DF2 single point on a slab in our DFT code, with a search for lower electronic states, 3 runs (66 to 71 atoms): 16 to 318 s each on 16 vCPUs (AMD EPYC).", "r²SCAN+rVV10 single point on a slab in our DFT code, with a search for lower electronic states, 2 runs (66 to 71 atoms): 117 to 151 s each on 16 vCPUs (AMD EPYC).", "optB88-vdW single point on a slab in our DFT code, with a search for lower electronic states, 2 runs (66 to 71 atoms): 36 to 75 s each on 16 vCPUs (AMD EPYC, Intel Xeon).", "RPBE single point on a slab in our DFT code, with a search for lower electronic states, 2 runs (66 to 71 atoms): 34 to 58 s each on 16 vCPUs (AMD EPYC).", "searches for saddles and their ends with a learned potential, and not DFT (71 atoms): 22 s on one shared H100.", "rev-vdW-DF2 force constants of an adsorbate by finite differences in our DFT code (71 atoms): 875 s on 16 vCPUs (Intel Xeon)."]}